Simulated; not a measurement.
{"formula": "PbTe3", "space_group": "Im-3m", "property": "band gap", "method": {"name": "HSE06, without phonons or spin–orbit coupling, but for the values that name the coupling", "program": "dft", "known_error": "In our tests HSE06 closed several narrow gaps, of up to 0.3 eV, and an optical one of 0.75 eV. A zero can also be false where the real crystal has a lower symmetry."}, "notes": ["The calculation keeps the crystal's symmetry, so it could miss a gap that needs orbitals or charges to order, or atoms to pair."], "caution": "The crystal's structure or ground state is in some doubt; see the notes after the results.", "structure": {"cell": {"a": 6.426}, "sites": [["Pb", "2a", 0, 0, 0], ["Te", "6b", 0, 0.5, 0.5]], "relaxed_in": "r²SCAN+rVV10", "starting_structure": "a calculated one from the Alexandria database"}, "values": {"band_gap_eV": 0.0, "band_gap_with_spin_orbit_eV": 0.0}, "ground_state": {"method": "r²SCAN+rVV10", "program": "dft", "energy_above_hull_meV_per_atom": 72, "band_gap_eV": 0.0, "band_gap_with_spin_orbit_eV": 0.0, "magnetic_order": "none"}, "notes_on_the_results": {"notes": ["When HSE06 is made self-consistent with spin–orbit coupling, there is still no gap.", "The remaining notes are on the crystal's structure and ground state.", "Another structure of this formula, one from Alexandria in space group P4/mmm, lies 9 meV per atom below the crystal.", "Spin–orbit coupling takes the ground state's density of states at the Fermi level from 0.36 to 0.43 per eV per atom."]}, "run_times": {"this_property": ["HSE06 single point with band energies (4 atoms, 5×5×5 k-mesh, bands at 3 k-points): 12 s on 16 vCPUs (AMD EPYC).", "r²SCAN+SOC single point with band energies (4 atoms, 6×6×6 k-mesh, with a search for the band edges over many further k-points): 7 s on 16 vCPUs (AMD EPYC).", "HSE06+SOC single point with band energies (4 atoms, 5×5×5 k-mesh, bands at 2 k-points): 96 s on 16 vCPUs (AMD EPYC).", "r²SCAN single point, 2 runs (4 atoms): 3 s (4×4×4 k-mesh) and 7 s (12×12×12 k-mesh) on 4 vCPUs (AMD EPYC).", "r²SCAN single point with band energies (4 atoms, 7×7×7 k-mesh, bands at 72 k-points): 7 s on 4 vCPUs (AMD EPYC).", "Together these used 32 vCPU-minutes."]}}